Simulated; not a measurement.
{"formula": "Cu3MgMn4O12", "space_group": "Im-3", "property": "electric field gradients and quadrupole couplings", "method": {"name": "r²SCAN+U (U = 3 eV on Cu and 1.7 eV on Mn)", "program": "dft", "known_error": "In our tests on 74 crystals, none a known magnet or with a U, 83 quadrupole couplings lay typically 10% from the measured ones, but small ones can be far off, and in four salts with nearly degenerate d orbitals Fe's Mössbauer splittings were mostly 1.6 to 3 times too large."}, "notes": ["The gradients are for atoms at rest. Vzz is the tensor's principal value of largest size. A coupling is the size of eQVzz/h, for the isotope's tabulated quadrupole moment Q (Stone, IAEA, INDC(NDS)-0833, 2021).", "The gradients are those of the magnetic state, whose order, uneven filling of the orbitals or slight distortion can give a site a gradient or an asymmetry that the structure's symmetry forbids. Where it makes a site's atoms differ, the largest is given. An NQR line leaves out the hyperfine field of that order, which would split it.", "The remaining notes are on the crystal's structure and ground state.", "In our tests on ten oxides and oxychlorides of divalent Cu, the gap in r²SCAN with a U missed measured ones by 0.4 eV on average, and was from 1.0 too narrow to 0.4 too wide.", "r²SCAN+U can choose the wrong magnetic order, or give one to a crystal that really has none.", "Where Cu is beyond divalent, the gap and the moments can be false: r²SCAN with a U gave both to LaCuO₃, whose films are paramagnetic metals (Wang et al., arXiv:2504.07369, 2025)."], "caution": "The crystal's structure or ground state is in some doubt; see the notes after the results.", "values": {"sites": {"Cu": {"Vzz_1e21_V_per_m2": -8.97, "asymmetry": 0.24, "Vzz_axis": "along ⟨100⟩", "isotope": "63Cu", "quadrupole_coupling_size_MHz": 47.7, "highest_NQR_line_MHz": 24.1}, "Mg": {"Vzz_1e21_V_per_m2": 0.0}, "Mn": {"Vzz_1e21_V_per_m2": -1.46, "asymmetry": 0.0, "isotope": "55Mn", "quadrupole_coupling_size_MHz": 11.7, "highest_NQR_line_MHz": 3.5}, "O": {"Vzz_1e21_V_per_m2": -8.75, "asymmetry": 0.76, "isotope": "17O", "quadrupole_coupling_size_MHz": 5.42, "highest_NQR_line_MHz": 1.49}}}, "structure": {"cell": {"a": 7.165}, "sites": [["Cu", "6b", 0, 0.5, 0.5], ["Mg", "2a", 0, 0, 0], ["Mn", "8c", 0.25, 0.25, 0.25], ["O", "24g", 0, 0.1799, 0.2982]], "relaxed_in": "r²SCAN+U (U = 3 eV on Cu and 1.7 eV on Mn)", "starting_structure": "a calculated one from the Alexandria database"}, "ground_state": {"method": "r²SCAN+U", "program": "dft", "energy_above_hull_meV_per_atom": 63, "magnetic_order": "ferrimagnetic"}, "notes_on_the_results": {"notes": ["By Löwdin's projections, Cu's d orbitals hold 9.29 electrons, and dxy + dx²−y² − (dxz + dyz)/2 − dz² is −0.61, with z along the axis of Vzz. These counts move charge from anions to cations, so they compare only between sites with like neighbours, and to about 0.03 electron. A positive imbalance makes Vzz more positive, but uneven p orbitals, which aren't counted, often outweigh it.", "The remaining notes are on the crystal's structure and ground state.", "The electrons with a U may settle in several states, and this is the lowest that a search found in this cell."]}, "run_times": {"this_property": ["r²SCAN+U single point with electric field gradients (20 atoms, 6×6×6 k-mesh, spin-polarised): 59 s on 4 vCPUs (Intel Xeon).", "r²SCAN+U single point (20 atoms, 6×6×6 k-mesh, spin-polarised): 2.2 min on 4 vCPUs (Intel Xeon).", "Together these used 13 vCPU-minutes."]}}